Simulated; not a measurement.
{"formula": "TiNbFe2", "space_group": "P4/mmm", "property": "optical response and colour of a metal", "method": {"name": "r²SCAN", "program": "dft", "known_error": "In our tests on 21 metals, its reflectance near 633 nm missed the measured one by 4 percentage points in the median, but by 19 to 28 in copper, TiN and AuAl₂, and in an earlier test by 38 in VN."}, "notes": ["The spectrum is that of independent particles, without local fields or spin–orbit coupling. The free electrons' damping isn't calculated, but taken as 0.1 eV. The transitions between bands are smeared by 0.1 eV, and their lifetimes, which would smooth peaks and dips, are left out.", "A reflectance is a flat surface's at normal incidence, and the colour is that of its mirror reflection in daylight. They and ε are means over polarisations. The film is free-standing and has that mean ε, and the sunlight is AM1.5G. The sphere is far smaller than the wavelength, and a value for a range is a mean over photon energy. The dip is the lowest clear local minimum from 390 to 750 nm, and its place is only rough.", "These are the figures of the magnetic order that is given, and can change much with that order. The plasma energy and colour can be far off if the moments are false.", "The lowest plasmon is taken as the first energy at which ε₁ rises through zero with an ε₂ under 2, or under 5 if that zero is sharp. The strongest peak of energy loss can lie far higher. Over 8 eV ε₁ often grazes zero, so the plasmon can be many eV wide, and another zero could have counted. Its energy hasn't been tested against measurement.", "The remaining notes are on the crystal's structure and ground state.", "r²SCAN puts the magnetic metals Cr, Fe and Co too low in energy beside many of their compounds, so one that has been made can seem unstable, most of all where that element is among its competing phases.", "r²SCAN can give a metal moments that are too large, or that the real one lacks, and can choose the wrong order."], "caution": "The crystal's structure or ground state is in some doubt; see the notes after the results.", "structure": {"cell": {"a": 4.31, "c": 3.033}, "sites": [["Ti", "1a", 0, 0, 0], ["Nb", "1c", 0.5, 0.5, 0], ["Fe", "2e", 0, 0.5, 0.5]], "relaxed_in": "r²SCAN", "starting_structure": "a calculated one from the Alexandria database"}, "values": {"unscreened_plasma_energy_of_free_electrons_eV": 5.33, "least_unscreened_plasma_energy_over_polarisations_eV": 5.26, "polarisation_of_plasmon_and_onset": "none, as they are those of the mean ε", "lowest_plasmon_eV": 15.56, "interband_onset_eV": null, "reflectance_percent": {"450 nm": 51, "550 nm": 52, "633 nm": 52, "650 nm": 52}, "permittivity_at_633_nm": {"ε1": 3.9, "ε2": 21}, "dip_in_reflectance": {"wavelength_nm": 460, "reflectance_percent": 51}, "interband_ε2": {"0.5 eV": 40, "0.75 eV": 27, "1 eV": 29, "1.25 eV": 33, "1.5 eV": 29, "2 eV": 21, "3 eV": 22, "5 eV": 11}, "colour_CIELAB": {"L*": 77, "a*": 0, "b*": 0, "C*": 0}, "sunlight_absorbed_by_an_opaque_piece_percent": 42, "daylight_through_a_10_nm_film_percent": 21, "width_of_hyperbolic_range_eV": 0.0, "absorption_of_a_small_sphere_in_water_um2_per_um3": {"400 to 700 nm": 11, "700 to 1350 nm": 4.8}, "mean_interband_ε2_from_800_to_2500_nm": 31}, "ground_state": {"method": "r²SCAN", "program": "dft", "energy_above_hull_meV_per_atom": 88, "magnetic_order": "ferrimagnetic"}, "notes_on_the_results": {"notes": ["The free electrons' plasma energy is 5.33 eV (5.3 across c and 5.5 along c). The mean ε₁ first rises through zero at 1.04 eV, but with an ε₂ of 32 that is too damped to count as a plasmon. The lowest zero that is sharp, or has little loss, is the plasmon at 15.56 eV.", "Up to 8 eV, the mean ε₂ of the transitions between bands has a local peak of 34 at 1.3 eV. It is already over 1 at 0.3 eV, the lowest energy that is looked at, so no onset is given. A clear window, in which it stays under 1 just above the plasmon, is looked for only where the plasmon lies under 5 eV.", "The absorption of a small sphere of it in water has no strong, clear peak between 0.5 and 5 eV, but rises to 44 μm² per μm³ by 5 eV. The sphere's plasmon needs ε₁ near −3.5 and a small ε₂.", "From 1.00 eV to 1.12 eV, ε₁ is negative for one polarisation and positive for another, and that is the widest of several such stretches. But to count as hyperbolic it has to be larger in size than ε₂ in both, and no such range is 0.05 eV wide. Within that stretch it comes nearest at 1.07 eV, where ε is 2.0 + 32i across c and −1.9 + 33i along c.", "The remaining notes are on the crystal's structure and ground state.", "Another structure of this formula, one built by analogy in space group Fm-3m, lies 6 meV per atom below the crystal."]}, "run_times": {"this_property": ["r²SCAN single point with independent-particle optics (4 atoms, 3,744 k-points, 1,872-point k-mesh for the optics, 71 bands, k·p interpolation between the k-points, spin-polarised): 2.6 min on 4 vCPUs (Intel Xeon)."]}}